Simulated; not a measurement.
{"property": "migration barrier of a dopant or an impurity", "host": "CoSi2", "host_structure": "fluorite-type", "guest": "Al", "defect": "Al on a site of Co, paired with a vacancy of Co", "definition": "The highest point of the lowest path that was found on which the guest can travel without end in at least one direction, counted from the defect's lowest form (a form is a relaxed local minimum). As for diffusion in equilibrium, the path needn't pass through that form, though a guest that starts there has to get out of it first. In r²SCAN that form isn't the plain pair here, but the same atoms rearranged: Al on a site of Si, with a site of Co empty 2.3 Å from its own, and a host atom on another element's site. Only paths on which the vacancy stays within 5.2 Å of the guest's site count, so the path has any way that the vacancy needs round the guest as well as their exchange. At most one host atom may be on a site of another element, and it has to stay near the guest. It leaves out the energy to form the vacancy.", "method": "Plane-wave PAW DFT in our DFT code, on the host's r²SCAN lattice, with the supercell fixed and all atoms free. Forms were relaxed from many starts and joined by climbing-image elastic bands, in r²SCAN at 420 eV, in 96 sites with 2×2×2 k-points. In all it took 32 relaxations and 48 bands in r²SCAN. r²SCAN's barrier is from single points on the deciding structures, at 520 eV with 5×5×5 k-points. It has no spin polarisation. There is no zero-point, thermal, spin–orbit or added dispersion term.", "known_errors": "r²SCAN missed 10 measured activation energies of solutes in Cu and Al by 0.23 eV on average (at worst 0.56 too low). No other host was checked. The search can miss a lower form or path. A second one, with other random starts and twice the effort, moved 3 of 97 barriers by over 0.1 eV. VASP, on the same structures, came within 0.02 eV of 18 r²SCAN barriers of closed-shell defects in hosts with a gap, on average, and 0.11 at worst.", "migration_barrier_eV": {"r2SCAN": 3.02}, "r2SCAN_barrier_is_for_travel": "in all three dimensions", "highest_hop_in_which_the_guest_moves": {"top_over_the_lowest_form_eV": {"r2SCAN": 3.02}, "top_over_its_own_lower_end_in_r2SCAN_as_relaxed_eV": 2.41}, "directions": {"about": "These are r²SCAN's as relaxed, and those by extent count from form A. Directions and planes are in the conventional cell, and stand for their equivalents, which together may span more dimensions than one path does. All but the lowest had a lighter search, and so are upper bounds.", "r2SCAN_barriers_by_extent_of_travel_eV": {"in all three dimensions": 3.04}, "r2SCAN_top_of_the_lowest_path_over_the_lowest_pair_with_no_antisite_eV": 2.47}, "path": {"about": "Structures and energies here are r²SCAN's as relaxed, before the final single points, and energies count from form A. A letter stands for all of a form's copies by symmetry, and a hop may be taken either way. Up to five of the lowest forms are listed, with those on the path. Other atoms than those named may lie well off their sites.", "forms": {"A": {"r2SCAN_energy_eV": 0.0, "is": "Al on a site of Si, with a site of Co empty 2.3 Å from its own, and a host atom on another element's site. Nearest to the guest are 2 Co at 2.35 Å and 7 Si at 2.50 to 2.89 Å."}, "B": {"r2SCAN_energy_eV": 0.57, "is": "Al on a site of Co, with a site of Co empty 3.8 Å from its own. Nearest to the guest are 8 Si at 2.48 to 2.51 Å."}, "C": {"r2SCAN_energy_eV": 1.47, "is": "Al on a site of Si, with a site of Co empty 2.3 Å from its own, and a host atom on another element's site. Nearest to the guest are 2 Co at 2.32 to 2.38 Å, 4 Si at 2.42 to 2.59 Å and 3 Si at 2.79 to 2.84 Å."}, "D": {"r2SCAN_energy_eV": 1.53, "is": "Al between the sites, which leaves two sites empty, 3.8 Å apart. Nearest to the guest are 8 Si at 2.43 to 2.49 Å and at least 4 Co at 2.46 to 2.51 Å."}, "E": {"r2SCAN_energy_eV": 1.55, "is": "Al 0.4 Å from a site of Si, with a site of Co empty 2.3 Å from its own, and a host atom on another element's site. Nearest to the guest are 2 Co at 2.38 to 2.47 Å and 5 Si at 2.39 to 2.78 Å."}, "F": {"r2SCAN_energy_eV": 1.78, "is": "Al on a site of Co, with a site of Co empty 3.8 Å from its own. Nearest to the guest are 1 Co at 2.35 Å and 8 Si at 2.45 to 2.58 Å."}, "G": {"r2SCAN_energy_eV": 2.32, "is": "Al 0.6 Å from a site of Si, with a site of Co empty 2.3 Å from its own, and a host atom on another element's site. Nearest to the guest are 2 Co at 2.39 to 2.56 Å and 5 Si at 2.46 to 2.54 Å."}}, "hops": [{"hop": 1, "between": ["B", "A"], "largest_moves": "Si by 2.1 Å and Al by 2.0 Å", "r2SCAN_energies_along_it_eV": [0.57, 0.74, 1.01, 1.14, 0.96, 0.59, 0.23, 0.0]}, {"hop": 2, "between": ["D", "B"], "largest_moves": "Al by 2.7 Å", "r2SCAN_energies_along_it_eV": [1.53, 1.81, 2.53, 2.98, 2.53, 1.4, 0.77, 0.57]}, {"hop": 3, "between": ["B", "F"], "largest_moves": "Co by 2.5 Å", "r2SCAN_energies_along_it_eV": [0.57, 0.76, 1.25, 2.48, 3.04, 2.68, 2.06, 1.78], "is_the_highest": true}, {"hop": 4, "between": ["F", "E"], "largest_moves": "Si by 2.3 Å and Al by 2.2 Å", "r2SCAN_energies_along_it_eV": [1.78, 2.03, 2.61, 2.84, 2.65, 2.57, 2.32, 1.83, 1.55]}, {"hop": 5, "between": ["E", "G"], "largest_moves": "Si by 1.8 Å", "r2SCAN_energies_along_it_eV": [1.55, 1.77, 2.24, 2.48, 2.39, 2.32]}], "a_sequence_of_hops_that_repeats": [1, 2, 2, 3, 4, 5, 5, 4, 3, 1], "at_the_highest_saddle": "Nearest to the guest are 8 Si at 2.42 to 2.64 Å and 1 Co at 2.58 Å."}, "r2SCAN_as_relaxed_by_sites_in_the_supercell_eV": {"96": 3.04}, "structures": {"about": "The cells are the host's r²SCAN ones. The atoms are those within 4.5 Å of the guest, in Å from it, as r²SCAN relaxed them. The saddle needn't lie beside the lowest form.", "space_group": "Fm-3m (225)", "conventional_cell_ang": [[5.315, 0.0, 0.0], [0.0, 5.315, 0.0], [0.0, 0.0, 5.315]], "supercell_ang": [[0.0, -10.63, 0.0], [-10.63, 0.0, 0.0], [0.0, 0.0, -10.63]], "lowest_form": ["Al 0.00 0.00 0.00", "Co 1.19 1.49 -1.37", "Co -1.49 -1.19 -1.37", "Si -1.51 1.51 1.29", "Si 2.56 0.19 -0.09", "Si -0.19 -2.56 -0.09", "Si -0.06 0.06 2.62", "Si -0.16 0.16 -2.71", "Si -0.08 2.89 -0.14", "Si -2.89 0.08 -0.14", "Si 2.46 -2.46 -0.06", "Si 2.52 0.17 2.59", "Si -0.17 -2.52 2.59", "Si 2.50 0.17 -2.74", "Si -0.17 -2.50 -2.74", "Si 2.52 2.85 -0.06", "Si -2.85 -2.52 -0.06", "Si -2.82 0.15 -2.73", "Si -0.15 2.82 -2.73", "Si -0.09 2.93 2.69", "Si -2.93 0.09 2.69", "Si -2.92 2.92 -0.15", "Co 3.81 -1.17 -1.38", "Co 1.17 -3.81 -1.38", "Co 3.81 1.48 1.28", "Co -1.48 -3.81 1.28", "Co 1.15 1.47 3.88", "Co -1.47 -1.15 3.88", "Si 2.47 -2.47 2.59", "Co 1.16 -1.16 -4.05", "Si 2.50 -2.50 -2.73", "Co 1.15 4.15 1.27", "Co -4.15 -1.16 1.27"], "highest_saddle": ["Al 0.00 0.00 0.00", "Si 1.69 1.39 1.03", "Si -1.32 -1.66 1.22", "Si -1.69 1.62 0.83", "Si -1.42 1.33 -1.56", "Si 1.48 -1.65 1.19", "Si 1.52 1.27 -1.58", "Si -1.32 -1.51 -1.60", "Co -0.01 1.18 2.30", "Si 1.49 -1.50 -1.59", "Co -2.43 -0.04 2.34", "Co 2.61 -0.10 2.41", "Co 0.05 2.50 -2.81", "Co 0.08 -2.88 2.47", "Co -2.57 -2.81 -0.21", "Co -2.58 -0.10 -2.85", "Co 2.84 2.63 -0.27", "Co 2.75 -2.81 -0.22", "Co 0.08 -2.74 -2.86", "Co 2.73 -0.12 -2.87", "Si -1.24 3.86 1.13", "Si -1.26 -1.50 3.77", "Si -3.90 -1.45 1.11", "Si -3.99 1.19 1.13", "Si 1.49 3.90 1.07", "Si 1.41 -1.52 3.79", "Si 1.53 1.23 3.91", "Si -1.43 1.21 3.95", "Si -1.27 3.90 -1.58", "Si -3.95 1.20 -1.56", "Si 4.10 1.21 1.11", "Si 1.45 3.89 -1.58", "Si 4.07 -1.45 1.11", "Si -3.92 -1.47 -1.54", "Si -1.26 -4.16 1.11"]}, "warnings_in_any_run_including_those_set_aside": {"cutoff_below_recommended": "The cutoff of 420 eV is below the recommended 500 eV.", "neb_end_point": "The first end point is at least 1.463 eV higher than another geometry on the same side of the energy maximum, so the barrier from this end point is underestimated."}, "run_times": ["a stretch of the search, which is many r²SCAN relaxations and elastic bands, in our DFT code, 4 runs (95 atoms): 3,004 to 6,516 s each on 16 vCPUs (AMD EPYC).", "r²SCAN single point, at the higher cutoff and on the finer mesh, in our DFT code, 5 runs (95 atoms): 260 to 307 s each on 16 vCPUs (AMD EPYC)."]}